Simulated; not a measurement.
{"formula": "La2CoIrO6", "space_group": "P2_1/c", "property": "electric field gradients and quadrupole couplings", "method": {"name": "r²SCAN+U (U = 2.3 eV on Co)", "program": "dft", "known_error": "These runs use the DFT code's usual PAW data, as the ground state did."}, "notes": ["The gradients are for atoms at rest. Vzz is the tensor's principal value of largest size. A coupling is the size of eQVzz/h, for the isotope's tabulated quadrupole moment Q (Stone, IAEA, INDC(NDS)-0833, 2021). A site's number counts its element's sites in the structure's order.", "Spin–orbit coupling is left out, which can move the gradients at and beside Ir. In our tests it moved some heavy elements' by next to nothing, and Bi's in Bi₂Se₃ by over half.", "The gradients are those of the magnetic state, whose order, uneven filling of the orbitals or slight distortion can give a site a gradient or an asymmetry that the structure's symmetry forbids. Where it makes a site's atoms differ, the largest is given. An NQR line leaves out the hyperfine field of that order, which would split it.", "The gradient at Ir depends on how its open d shell is filled, which spin–orbit coupling, left out here, can change. In our tests on four salts of Fe with nearly degenerate d orbitals, the splittings were mostly 1.6 to 3 times too large.", "The remaining notes are on the crystal's structure and ground state.", "The magnetic orders were compared without spin–orbit coupling, which is strong on Ir, and can change which is lowest.", "r²SCAN+U can choose the wrong magnetic order, or give one to a crystal that really has none."], "caution": "Some of these results are doubtful; see the notes after them.", "values": {"sites": {"La": {"Vzz_1e21_V_per_m2": -8.22, "asymmetry": 0.87, "isotope": "139La", "quadrupole_coupling_size_MHz": 40.9, "highest_NQR_line_MHz": 8.05}, "Co": {"Vzz_1e21_V_per_m2": 9.7, "asymmetry": 0.1, "isotope": "59Co", "quadrupole_coupling_size_MHz": 98.5, "highest_NQR_line_MHz": 21.1}, "Ir": {"Vzz_1e21_V_per_m2": -29.0, "asymmetry": 0.5, "Vzz_axis": "at 86° to its shortest bond (to O)", "isotope": "191Ir", "quadrupole_coupling_size_MHz": 572, "highest_NQR_line_MHz": 298}, "O1": {"Vzz_1e21_V_per_m2": 9.42, "asymmetry": 0.21, "isotope": "17O", "quadrupole_coupling_size_MHz": 5.83, "highest_NQR_line_MHz": 1.73}, "O2": {"Vzz_1e21_V_per_m2": 8.92, "asymmetry": 0.32, "isotope": "17O", "quadrupole_coupling_size_MHz": 5.52, "highest_NQR_line_MHz": 1.62}, "O3": {"Vzz_1e21_V_per_m2": 8.16, "asymmetry": 0.38, "isotope": "17O", "quadrupole_coupling_size_MHz": 5.05, "highest_NQR_line_MHz": 1.48}}}, "structure": {"cell": {"a": 5.503, "b": 5.816, "c": 9.534, "beta": 124.43}, "sites": [["La", "4e", 0.231, 0.0554, 0.7475], ["Co", "2a", 0, 0, 0], ["Ir", "2d", 0.5, 0, 0.5], ["O", "4e", 0.1558, 0.2024, 0.4516], ["O", "4e", 0.2677, 0.7074, 0.4576], ["O", "4e", 0.3365, 0.0233, 0.253]], "relaxed_in": "r²SCAN+U (U = 2.3 eV on Co)", "starting_structure": "a calculated one from the Materials Project"}, "ground_state": {"method": "r²SCAN+U", "program": "dft", "energy_above_hull_meV_per_atom": 0, "magnetic_order": "ferromagnetic"}, "notes_on_the_results": {"notes": ["By Löwdin's projections in the DFT code, Ir's d orbitals hold 7.06 electrons, and dxy + dx²−y² − (dxz + dyz)/2 − dz² is −0.48, with z along the axis of Vzz. These counts move charge from anions to cations, so they compare only between sites with like neighbours, and to about 0.03 electron. A positive imbalance makes Vzz more positive, but uneven p orbitals, which aren't counted, often outweigh it.", "The gradient at Ir is less sure than the known error says.", "Where the asymmetry is near 1, Vzz's sign and axis say little.", "The remaining notes are on the crystal's structure and ground state.", "The electrons with a U may settle in several states, and this is the lowest that a search found in this cell.", "The crystal has moments on Ir, which has no U, and in our tests on such compounds so narrow a gap in r²SCAN+U was typically a seventh of HSE06's.", "We don't give the band gap with spin–orbit coupling, which is in doubt."]}, "run_times": {"this_property": ["r²SCAN+U single point with electric field gradients (20 atoms, 160 k-points, spin-polarised): 3.9 min on 4 vCPUs (Intel Xeon).", "r²SCAN+U single point (20 atoms, 160 k-points, spin-polarised): 51 s on 16 vCPUs (AMD EPYC).", "Together these used 29 vCPU-minutes."]}}